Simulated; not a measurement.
{"material": "amorphous SiO₂/largely crystalline HfO₂ with an oxide layer of 75% In and 25% Ho", "family": "dipole layers between amorphous silica and largely crystalline hafnia", "design": {"dopant": "Ho", "codopant": "In", "share": 75}, "added_cations_1e14_per_cm2": {"Ho": 1.81, "In": 5.44}, "method": "Learned potentials made this structure. NEP89 quenched the two films, and PET-MAD relaxed them, and then, with every mass set to 25 u, melted the middle of the stack at 5000 K, held it at 3200 K for 4.5 ps, cooled it to 1400 K in 9 ps and then to 100 K, and relaxed it. r²SCAN in our DFT code at 500 eV (PAW, Γ point, dipole correction) then relaxed it for up to 12 steps, towards 0.12 eV/Å. Atoms tagged 0 stayed where the potentials put them, and those tagged 2 moved as one body. The undoped stacks' and crystalline oxides' values were calculated beforehand in our DFT code, with the same PAW files. A threshold shift is the vacuum step of a blank, which is the same stack with a layer of HfO₂, less this stack's. The learned potential is poor for open 4f shells, so it melted Y in place of Ho, and only the DFT relaxation tells the two apart. There Ho is trivalent, with its 4f electrons held in the core, so their levels are left out of the gap.", "check_against_measurements": "This method missed its check: for six elements, differences between mean shifts were 0.32 V off, where 0.25 was allowed and predicting no change gives 0.44. That supports a large change's direction, and not its size. The other quantities are unchecked. No measured shift was compared for Ho. No measured shift was compared for In.", "limits": "There is no silicon channel, gate metal or fixed charge, and the layer was put at the interface by hand. The potentials have no explicit long-range electrostatics. PET-MAD's energies favour large dipoles more than r²SCAN's do, so it probably exaggerates differences between layers. The slab's free faces can set its gap. The melt's height is fixed by an assumed volume for each oxide, which the added thickness mostly repeats.", "note": "This is one small glass. Its step scatters from glass to glass by 0.6 to 1.2 V, depending on the layer, so only the mean of many is a prediction. A state's shares are as our DFT code divides it among the atoms, and another division would give other shares.", "caution": "Some of these results are doubtful; see the notes after them.", "zero_of_the_shifts": "The blank only adds HfO₂ to HfO₂, which should shift nothing, yet its vacuum step lies 0.26 ± 0.05 V from that of the stack with no layer, for an unknown cause. So the zero of these shifts is unsure by about that much, and those from the blank were mostly more negative than the measured ones. This layer's mean shift is negative from the blank and positive from the stack with no layer, so the calculation doesn't show which way it moves a threshold.", "threshold_shift_of_all_cells_V": {"mean": -0.193, "standard_error": 0.067, "cells": 126, "mean_from_the_stack_with_no_layer": 0.059}, "r2SCAN": {"vacuum_step_hafnia_less_silica_eV": -1.595, "slab_gap_eV": 3.232, "highest_filled_state_shares": {"O": 0.95, "Si": 0.03, "Hf": 0.0, "Ho": 0.01, "In": 0.0}, "lowest_empty_state_shares": {"O": 0.54, "Si": 0.01, "Hf": 0.11, "Ho": 0.01, "In": 0.34}, "threshold_shift_V": -0.082, "largest_force_left_eV_per_angstrom": 0.092, "dopants": {"Ho": {"effective_coordination_number": 5.18, "oxygen_bond_angstrom": 2.26, "share_of_its_oxygens_on_Si": 0.78, "share_of_its_oxygens_on_Hf": 0.11}, "In": {"effective_coordination_number": 4.78, "oxygen_bond_angstrom": 2.153, "share_of_its_oxygens_on_Si": 0.29, "share_of_its_oxygens_on_Hf": 0.71}}, "Si_O_Si_bridges": 42, "oxygens_on_one_Si": 12, "O_O_bonds": 0}, "structure_from_the_learned_potentials": {"cell_angstrom": [10.5, 10.5, 29.0], "elements": "O O O O Si O O Si Si Si O O Si O O O O Si Si O O O O O Si Si O Si O O O O O Si Si Si O Si Si Si Si O O O O O O Si O O O O O O O O O O Si Si Si O O Si O O Si O O O Si O O O Hf O O Hf O O O Hf O O Hf O Hf Hf O O O O Hf Hf Hf O O O Hf Hf O O O O O O O Hf Hf Hf Hf O O Hf Hf O O O O Hf O O Hf Hf O Hf O Hf O O O Hf O O O O O O Hf O O O O O Ho O O O O In In O O O O O In In Ho In O In O O", "tags": "01001011111001110110111010011010100000000111001001101010000100000110111021211212122221222112111221122222221111111222111112112112121212122222121111111111111111111111", "positions_angstrom": [[6.782, 2.084, 7.413], [9.884, 9.918, 16.797], [2.41, 1.189, 8.21], [6.141, 0.869, 5.173], [1.865, 8.772, 11.039], [6.708, 7.78, 6.441], [7.005, 6.752, 10.343], [0.158, 3.067, 10.971], [10.185, 5.007, 9.697], [4.39, 9.337, 12.35], [3.605, 4.389, 13.874], [4.824, 8.987, 5.294], [7.979, 6.825, 6.86], [5.598, 2.79, 11.862], [5.089, 8.288, 11.312], [0.865, 4.586, 10.786], [10.348, 5.186, 8.095], [2.772, 2.043, 9.592], [8.389, 7.377, 9.789], [9.706, 1.882, 7.815], [1.349, 2.128, 10.381], [2.929, 9.729, 11.832], [9.529, 6.354, 10.277], [5.014, 4.557, 7.61], [5.255, 1.44, 11.117], [10.426, 5.354, 6.479], [1.465, 5.712, 6.028], [9.108, 2.671, 13.733], [1.98, 9.081, 9.423], [2.702, 5.34, 8.305], [9.414, 3.567, 9.986], [10.083, 3.88, 5.923], [10.058, 2.545, 12.385], [9.359, 0.531, 8.65], [7.016, 2.098, 5.8], [4.957, 0.007, 5.901], [5.346, 5.989, 5.351], [6.513, 0.741, 8.27], [1.21, 9.049, 7.933], [5.143, 7.518, 5.961], [9.977, 2.309, 6.269], [8.555, 8.81, 10.451], [0.391, 9.293, 11.518], [7.522, 2.211, 13.783], [9.336, 6.486, 5.984], [7.905, 10.429, 8.288], [3.776, 1.196, 10.52], [2.366, 6.455, 7.178], [0.948, 1.643, 5.934], [5.304, 0.245, 12.408], [6.2, 1.051, 9.84], [7.331, 5.355, 7.049], [8.921, 7.662, 15.483], [8.602, 1.874, 5.46], [3.641, 3.423, 9.465], [1.222, 7.476, 7.724], [6.362, 3.542, 5.4], [3.753, 7.246, 6.824], [2.174, 0.802, 6.614], [5.575, 6.747, 11.078], [5.979, 4.816, 6.33], [10.334, 9.829, 8.209], [5.356, 10.391, 7.499], [4.13, 4.898, 8.926], [1.809, 9.721, 6.586], [2.192, 7.309, 11.658], [3.463, 3.374, 15.155], [3.577, 0.885, 5.794], [9.518, 0.74, 10.231], [4.657, 5.929, 10.006], [9.443, 9.924, 11.201], [8.545, 7.534, 8.179], [7.606, 5.592, 22.0], [6.863, 4.893, 15.786], [2.354, 6.712, 22.297], [3.398, 7.601, 17.714], [0.615, 1.441, 18.025], [9.356, 1.46, 22.298], [9.46, 9.279, 19.628], [7.604, 8.119, 21.808], [7.317, 9.552, 18.292], [4.104, 4.128, 23.397], [4.096, 2.871, 21.814], [5.854, 8.084, 23.76], [2.354, 1.463, 22.298], [7.674, 1.648, 18.037], [5.856, 6.71, 22.292], [4.103, 9.377, 23.395], [2.357, 5.278, 23.827], [8.974, 4.252, 14.006], [2.05, 9.365, 19.714], [0.601, 8.118, 21.811], [0.435, 7.87, 15.998], [2.71, 0.428, 18.729], [3.947, 7.844, 19.609], [5.857, 5.276, 23.821], [0.602, 2.869, 21.816], [3.392, 4.453, 16.403], [7.205, 8.51, 16.447], [5.855, 1.461, 22.297], [9.355, 2.833, 23.769], [2.352, 8.085, 23.766], [5.854, 0.025, 23.824], [2.355, 0.027, 23.825], [4.104, 0.346, 22.005], [7.604, 2.868, 21.813], [4.485, 9.809, 19.049], [2.348, 5.779, 17.488], [7.67, 2.97, 19.678], [0.528, 2.976, 19.616], [5.8, 0.672, 18.307], [2.271, 6.82, 20.202], [5.6, 7.459, 16.195], [0.604, 9.374, 23.396], [7.605, 9.373, 23.394], [9.355, 0.023, 23.825], [5.418, 10.313, 16.383], [2.258, 1.792, 20.168], [9.352, 3.953, 19.237], [9.209, 0.339, 18.432], [4.161, 1.876, 18.253], [7.605, 0.344, 22.007], [0.994, 0.869, 15.933], [7.773, 7.908, 19.635], [9.354, 8.082, 23.763], [0.577, 7.988, 19.759], [5.864, 7.259, 20.097], [7.606, 4.127, 23.393], [6.103, 1.524, 20.16], [9.353, 5.276, 23.823], [4.92, 2.571, 14.999], [0.605, 4.125, 23.4], [7.614, 6.938, 17.887], [5.853, 2.836, 23.765], [4.117, 5.57, 18.721], [0.605, 0.342, 22.006], [0.606, 5.591, 22.007], [2.353, 2.835, 23.77], [9.356, 6.71, 22.294], [4.096, 8.121, 21.811], [9.397, 1.545, 20.146], [4.103, 5.594, 22.006], [7.41, 9.837, 14.937], [6.19, 4.083, 19.023], [3.22, 6.534, 13.359], [2.244, 2.295, 15.308], [4.284, 8.657, 13.823], [0.339, 5.777, 16.05], [8.662, 10.375, 12.496], [6.063, 0.848, 14.514], [4.071, 3.585, 19.542], [9.369, 6.819, 20.202], [2.324, 7.277, 15.362], [9.869, 1.659, 14.829], [0.813, 7.401, 17.88], [2.463, 10.264, 16.802], [3.869, 8.756, 15.977], [9.32, 10.022, 14.312], [6.014, 4.049, 13.572], [5.898, 5.6, 17.484], [1.838, 4.27, 18.834], [8.854, 5.415, 15.692], [5.409, 6.004, 12.51], [0.79, 9.629, 14.764]]}, "structure_after_r2SCAN": {"cell_angstrom": [10.5, 10.5, 29.0], "elements": "O O O O Si O O Si Si Si O O Si O O O O Si Si O O O O O Si Si O Si O O O O O Si Si Si O Si Si Si Si O O O O O O Si O O O O O O O O O O Si Si Si O O Si O O Si O O O Si O O O Hf O O Hf O O O Hf O O Hf O Hf Hf O O O O Hf Hf Hf O O O Hf Hf O O O O O O O Hf Hf Hf Hf O O Hf Hf O O O O Hf O O Hf Hf O Hf O Hf O O O Hf O O O O O O Hf O O O O O Ho O O O O In In O O O O O In In Ho In O In O O", "tags": "01001011111001110110111010011010100000000111001001101010000100000110111021211212122221222112111221122222221111111222111112112112121212122222121111111111111111111111", "positions_angstrom": [[6.782, 2.084, 7.413], [10.161, 9.772, 16.485], [2.41, 1.189, 8.21], [6.141, 0.869, 5.173], [1.886, 8.802, 11.009], [6.708, 7.78, 6.441], [7.097, 6.69, 10.289], [0.256, 3.105, 10.944], [10.253, 5.042, 9.697], [4.481, 9.323, 12.208], [3.796, 4.374, 13.689], [4.824, 8.987, 5.294], [7.979, 6.825, 6.86], [5.712, 2.772, 11.854], [5.167, 8.308, 11.128], [0.975, 4.609, 10.73], [10.348, 5.186, 8.095], [2.81, 2.041, 9.573], [8.46, 7.377, 9.778], [9.706, 1.882, 7.815], [1.395, 2.124, 10.354], [3.0, 9.733, 11.763], [9.644, 6.411, 10.282], [5.014, 4.557, 7.61], [5.309, 1.454, 11.092], [10.426, 5.354, 6.479], [1.465, 5.712, 6.028], [9.386, 2.721, 13.759], [1.995, 9.113, 9.401], [2.702, 5.34, 8.305], [9.468, 3.62, 10.032], [10.083, 3.88, 5.923], [10.238, 2.567, 12.364], [9.359, 0.531, 8.65], [7.016, 2.098, 5.8], [4.957, 0.007, 5.901], [5.346, 5.989, 5.351], [6.513, 0.741, 8.27], [1.21, 9.049, 7.933], [5.143, 7.518, 5.961], [9.977, 2.309, 6.269], [8.584, 8.809, 10.446], [0.418, 9.347, 11.516], [7.773, 2.394, 13.739], [9.336, 6.486, 5.984], [7.905, 10.429, 8.288], [3.824, 1.218, 10.513], [2.366, 6.455, 7.178], [0.948, 1.643, 5.934], [5.392, 0.226, 12.324], [6.238, 1.067, 9.824], [7.331, 5.355, 7.049], [9.247, 7.483, 15.183], [8.602, 1.874, 5.46], [3.664, 3.428, 9.47], [1.222, 7.476, 7.724], [6.362, 3.542, 5.4], [3.753, 7.246, 6.824], [2.174, 0.802, 6.614], [5.662, 6.758, 10.987], [5.979, 4.816, 6.33], [10.334, 9.829, 8.209], [5.356, 10.391, 7.499], [4.13, 4.898, 8.926], [1.809, 9.721, 6.586], [2.2, 7.326, 11.571], [3.712, 3.371, 14.974], [3.577, 0.885, 5.794], [9.536, 0.768, 10.217], [4.689, 5.94, 9.975], [9.458, 9.949, 11.164], [8.545, 7.534, 8.179], [7.863, 5.522, 21.649], [7.115, 4.865, 15.555], [2.611, 6.641, 21.946], [3.681, 7.527, 17.376], [0.85, 1.35, 17.705], [9.613, 1.389, 21.947], [9.703, 9.243, 19.311], [7.861, 8.048, 21.457], [7.581, 9.425, 17.919], [4.361, 4.057, 23.046], [4.353, 2.8, 21.462], [6.111, 8.013, 23.408], [2.611, 1.392, 21.947], [7.921, 1.55, 17.665], [6.113, 6.639, 21.94], [4.36, 9.306, 23.044], [2.614, 5.207, 23.475], [9.58, 4.225, 14.218], [2.393, 9.287, 19.498], [0.858, 8.047, 21.459], [0.708, 7.874, 15.686], [3.012, 0.322, 18.456], [4.211, 7.739, 19.276], [6.114, 5.205, 23.469], [0.859, 2.798, 21.464], [3.674, 4.439, 16.228], [7.583, 8.341, 16.116], [6.112, 1.39, 21.945], [9.612, 2.762, 23.417], [2.609, 8.014, 23.415], [6.111, -0.046, 23.472], [2.612, -0.044, 23.473], [4.361, 0.275, 21.653], [7.861, 2.798, 21.461], [4.783, 9.703, 18.694], [2.502, 5.76, 17.232], [7.911, 2.872, 19.309], [0.77, 2.878, 19.263], [6.053, 0.586, 17.938], [2.484, 6.729, 19.827], [5.892, 7.445, 15.919], [0.861, 9.303, 23.044], [7.862, 9.302, 23.042], [9.612, -0.048, 23.474], [5.523, 10.41, 16.042], [2.472, 1.688, 19.841], [9.596, 3.831, 18.741], [9.456, 0.263, 18.072], [4.414, 1.801, 17.98], [7.862, 0.273, 21.655], [1.312, 0.825, 15.676], [8.05, 7.826, 19.294], [9.611, 8.011, 23.412], [0.842, 7.993, 19.44], [6.156, 7.19, 19.75], [7.863, 4.056, 23.042], [6.398, 1.424, 19.808], [9.61, 5.205, 23.471], [5.174, 2.614, 14.835], [0.862, 4.054, 23.048], [7.987, 6.768, 17.56], [6.11, 2.765, 23.413], [4.38, 5.567, 18.511], [0.862, 0.271, 21.654], [0.864, 5.52, 21.655], [2.61, 2.764, 23.419], [9.614, 6.639, 21.942], [4.353, 8.05, 21.459], [9.633, 1.476, 19.796], [4.361, 5.524, 21.654], [7.697, 9.883, 14.869], [6.427, 3.978, 18.67], [3.338, 6.469, 13.149], [2.509, 2.28, 15.091], [4.424, 8.549, 13.621], [0.669, 5.662, 16.189], [8.658, 10.41, 12.449], [6.354, 0.9, 14.305], [4.292, 3.544, 19.194], [9.658, 6.761, 19.851], [2.52, 7.176, 15.082], [10.092, 1.575, 14.743], [1.15, 7.604, 17.556], [2.706, 10.163, 16.55], [4.151, 8.721, 15.717], [9.594, 10.034, 14.135], [6.171, 4.109, 13.471], [6.048, 5.537, 17.184], [2.129, 4.157, 18.564], [9.139, 5.311, 15.881], [5.532, 6.05, 12.432], [1.086, 9.61, 14.464]]}, "notes_on_the_results": {"known_limit": "Where our DFT code holds a lanthanide's 4f shell in the core, it uses pslibrary's PAW files with an added f projector. That projector was set by agreement with VASP, so a repeat in VASP isn't wholly independent. "}, "run_times": ["melt and quench of 2 cells with the learned potential PET-MAD, 64 runs (164 atoms): 1,989 to 6,169 s each on 4 vCPUs (AMD EPYC, Intel Xeon).", "r²SCAN relaxation in our DFT code, 128 runs (164 atoms): 141 to 1,187 s each on 16 vCPUs (AMD EPYC, Intel Xeon).", "HSE06 single point in our DFT code, 4 runs (164 atoms): 423 to 1,317 s each on 16 vCPUs (AMD EPYC, Intel Xeon)."]}